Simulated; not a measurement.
{"formula": "Cr2Rh3Ir3", "space_group": "P-6m2", "property": "magnetic ground state among collinear orders", "method": {"name": "r²SCAN", "program": "dft", "known_error": "On metals of V to Ni other than oxides and halides in our tests, it told rightly whether a magnet has a net moment or is an antiferromagnet in 82 of 96, made strong magnets' net moments 14% too large on average, and gave moments to 13 of 22 that have no magnetic order. Its competing phases and elements may have used any of our builds. Put on one zero, their energies agreed within 0.13 meV per atom in nine of ten, but about one magnetic run in fifty ended in another state."}, "notes": ["The moments are spins alone, and a site's is that within a sphere whose radius is about 0.4 of its atom's shortest bond.", "A label such as Cr1 counts that element's sites, in the structure's order.", "The values with spin–orbit coupling rest on a further run, with no atom moved and the spins started along c. All the others leave it out.", "The polarisation is averaged over about 0.1 eV.", "Moments that are too large can reverse the polarisation's sign, as they do in iron.", "r²SCAN puts the magnetic metals Cr, Fe and Co too low in energy beside many of their compounds, so one that has been made can seem unstable, most of all where that element is among its competing phases.", "In our tests r²SCAN made most magnetic metals' net moments too large, a few by over half. A weak moment can be several times too large, and even a large one may not be real."], "caution": "Some of these results are doubtful; see the notes after them.", "structure": {"cell": {"a": 5.397, "c": 4.312}, "sites": [["Cr", "1a", 0, 0, 0], ["Cr", "1d", "1/3", "2/3", 0.5], ["Rh", "3j", 0.4992, 0.5008, 0], ["Ir", "3k", 0.8347, 0.1653, 0.5]], "relaxed_in": "r²SCAN", "starting_structure": "a calculated one from the Open Quantum Materials Database"}, "values": {"magnetic_order": "ferrimagnetic", "kind_of_order_is_decided_in_this_method": false, "net_moment_μB_per_formula_unit": 1.17, "magnetisation_T": 0.13, "site_moments_μB": {"Cr1": [2.31, -2.25], "Cr2": 2.28, "Rh": -0.22, "Ir": -0.18}, "spin_polarisation_at_fermi_level_percent": 28, "with_spin_orbit": {"sizes_of_spin_moments_μB": {"Cr": 2.3, "Rh": 0.2, "Ir": 0.17}, "net_spin_moment_μB_per_formula_unit": 1.29}, "without_it_on_the_same_k_points": {"sizes_of_spin_moments_μB": {"Cr": 2.29, "Rh": 0.2, "Ir": 0.17}, "net_spin_moment_μB_per_formula_unit": 1.28}, "list_of_orders": [{"order": "the ground state's order (spins opposed in half of the Cr1–Cr2 pairs at 3.79 Å, all of the Cr1–Cr1 pairs at 4.31 Å, none of the Cr2–Cr2 pairs at 4.31 Å and none at 5.41 Å)", "energy_meV_per_magnetic_atom": -8.4}, {"order": "spins opposed in half of the Cr1–Cr2 pairs at 3.79 Å, all of the Cr1–Cr1 pairs at 4.31 Å, all of the Cr2–Cr2 pairs at 4.31 Å and none at 5.41 Å", "energy_meV_per_magnetic_atom": -2.0}, {"order": "parallel spins", "energy_meV_per_magnetic_atom": 0}, {"order": "spins opposed in all of the Cr1–Cr2 pairs at 3.79 Å, none of the Cr1–Cr1 pairs at 4.31 Å, none of the Cr2–Cr2 pairs at 4.31 Å and none at 5.41 Å", "energy_meV_per_magnetic_atom": 16.0}]}, "ground_state": {"method": "r²SCAN", "program": "dft", "energy_above_hull_meV_per_atom": 30}, "notes_on_the_results": {"notes": ["By their coarse meshes of k-points, the list's energies can be several meV off.", "The magnetic order is undecided, since the lowest states are too close to rank with confidence. One of them has opposed spins and no net moment, and the values are for another. Spins are opposed in half of the Cr1–Cr2 pairs at 3.79 Å and in all of the Cr1–Cr1 pairs at 4.31 Å.", "This is the lowest state found from 11 collinear starts. The list's distances and energies, per Cr, are from rougher runs with fewer k-points, on the structure relaxed from parallel spins. With the two compared states relaxed and with the full k-points, this state lies 11.4 meV per Cr below parallel spins. The list leaves out further states, from +24 up.", "In its magnetic order, a distortion shifts atoms by up to 0.01 Å, which is averaged out in the structure that is given."]}}